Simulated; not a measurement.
{"formula": "Ca2NiSi", "space_group": "Amm2", "property": "relaxed structure and formation energy", "method": {"name": "r²SCAN", "program": "dft", "known_error": "On alloys and other crystals with few anions or none in our tests, it missed measured formation enthalpies by 0.05 eV per atom and volumes by 1.5% on average. Its competing phases and elements may have used any of our builds. Put on one zero, their energies agreed within 0.13 meV per atom in nine of ten, but about one magnetic run in fifty ended in another state."}, "notes": ["A learned potential took the relaxation's first steps, and DFT finished it. No distortion of lower symmetry was looked for, except any that an order of spins or orbitals brings, so the crystal may be unstable against one.", "The hull is built from a list of measured and predicted phases of these elements, in the same method. Most of those were relaxed by a learned potential and then loosely by DFT, which in a few left the potential's cell as it was.", "In our tests the cohesive energies of 22 transition metals missed by 0.4 eV per atom on average, and a compound carries its elements' errors in proportion.", "The states at the Fermi level are averaged over about 0.1 eV.", "A label such as Ca1 counts that element's sites, in the structure's order.", "The formation energy is relative to fcc Ca, ferromagnetic fcc Ni and diamond Si."], "caution": "Some of these results are doubtful; see the notes after them.", "structure": {"cell": {"a": 4.261, "b": 4.597, "c": 9.598}, "sites": [["Ca", "2a", 0, 0, 0], ["Ca", "2b", 0.5, 0, 0.2984], ["Ni", "2a", 0, 0, 0.6811], ["Si", "2b", 0.5, 0, 0.6151]], "relaxed_in": "r²SCAN", "before_relaxation": {"source": "a calculated one from the Alexandria database", "space_group": "Amm2", "cell": {"a": 4.14, "b": 4.549, "c": 10.02}, "sites": [["Ca", "2a", 0, 0, 0], ["Ca", "2b", 0.5, 0, 0.2907], ["Ni", "2a", 0, 0, 0.6901], ["Si", "2b", 0.5, 0, 0.6004]]}}, "values": {"formation_energy_eV_per_atom": -0.408, "energy_above_hull_meV_per_atom": 73, "cohesive_energy_eV_per_atom": 3.78, "band_gap_eV": 0.0, "states_at_fermi_level_per_eV_per_atom": 0.39, "unenhanced_sommerfeld_coefficient_mJ_per_K2_per_mol_of_atoms": 0.91, "density_g_per_cm3": 2.95, "volume_Å3_per_atom": 23.5, "magnetic_order": "none", "dimensions_of_bonding": 3, "is_polar": true, "nearest_neighbours_Å": {"Ni–Si": 2.22, "Ca–Ni": 2.88, "Ca–Si": 2.89}, "neighbours": {"Ca1": "3 Ni (2 at 2.88 and 1 at 3.06 Å), 4 Si at 3.32 Å and 6 Ca (2 at 3.57 and 4 at 3.68 Å)", "Ca2": "3 Si (2 at 2.89 and 1 at 3.04 Å), 4 Ni at 3.33 Å and 6 Ca (2 at 3.57 and 4 at 3.68 Å)", "Ni": "2 Si at 2.22 Å (147° apart) and 7 Ca (2 at 2.88, 1 at 3.06 and 4 at 3.33 Å)", "Si": "2 Ni at 2.22 Å (147° apart) and 7 Ca (2 at 2.89, 1 at 3.04 and 4 at 3.32 Å)"}, "lowest_mixture_of_other_formulas": [{"formula": "Ca3Ni3Si2", "space_group": "Pnma", "share_of_atoms": 0.588, "formation_energy_eV_per_atom": -0.514, "structure_is_from": "the Materials Project"}, {"formula": "Ca2Si", "space_group": "Pnma", "share_of_atoms": 0.265, "formation_energy_eV_per_atom": -0.544, "structure_is_from": "the Materials Project"}, {"formula": "Ca7Ni2Si", "space_group": "R3m", "share_of_atoms": 0.147, "formation_energy_eV_per_atom": -0.233, "structure_is_from": "our own calculations"}], "energy_above_that_mixture_meV_per_atom": 73}, "notes_on_the_results": {"notes": ["Another structure of this formula, one from Alexandria in space group R3m, lies 54 meV per atom below the crystal. That structure has a formation energy of −0.462 eV per atom and 26.2 Å³ per atom, and is listed with 4 atoms in its primitive cell. On its own mesh of k-points, that structure's gap is zero in r²SCAN.", "No lower state came from starting with parallel or opposed spins."]}, "run_times": {"relaxation_and_ground_state": ["The learned potential PET-OMat, first guess at the structure, which DFT may not use (4 atoms): 9 s on 4 vCPUs (AMD EPYC).", "r²SCAN single point, 12 runs: from 7 s (4 atoms, 384 k-points, light settings) to 23 s (8 atoms, 192 k-points, spin-polarised, light settings) on 4 vCPUs, summing to 2.8 min.", "r²SCAN relaxation (4 atoms, 420 k-points, 6 steps): 16 s on 4 vCPUs (AMD EPYC).", "r²SCAN relaxation (4 atoms, 2,200 k-points, 7 steps): 19 s on 16 vCPUs (AMD EPYC).", "r²SCAN single point with band energies (4 atoms, 504 k-points, bands at 370 k-points): 15 s on 4 vCPUs (AMD EPYC).", "Together these used 19 vCPU-minutes."]}}